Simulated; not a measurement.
{"formula": "Mg3Pd4Ag", "space_group": "R-3m", "property": "plasma frequency and Fermi velocity", "method": {"name": "r²SCAN", "program": "The DFT code and BoltzTraP2 26.3.1", "known_error": "In our tests on 28 metals, its plasma frequencies missed the measured ones by 13% in the median and were mostly too high, most of all in the magnets Fe and FeSn, at 1.7 and 2.6 times the measured."}, "notes": ["BoltzTraP2 interpolated the bands from 512 irreducible k-points. The sums over the Fermi surface are at 300 K, without spin–orbit coupling. The plasma frequency is Drude's, unscreened. All electrons are taken to have one mean free path λ, which isn't calculated. Correlations that make electrons heavier are left out."], "values": {"plasma_frequency_eV": 6.0, "rms_fermi_velocity_1e5_m_per_s": 7.42, "resistivity_times_mean_free_path_1e-16_ohm_m2": 11.3, "lowest_plasma_frequency_eV": 5.99, "highest_plasma_frequency_eV": 6.02, "resistivity_times_mean_free_path_along_best_axis_1e-16_ohm_m2": 11.3, "resistivity_times_mean_free_path_along_worst_axis_1e-16_ohm_m2": 11.3}, "structure": {"cell": {"a": 4.46, "c": 21.892}, "sites": [["Mg", "3a", 0, 0, 0], ["Mg", "6c", 0, 0, 0.2471], ["Pd", "6c", 0, 0, 0.1215], ["Pd", "6c", 0, 0, 0.3726], ["Ag", "3b", 0, 0, 0.5]], "relaxed_in": "r²SCAN", "starting_structure": "a calculated one from the Alexandria database"}, "ground_state": {"method": "r²SCAN", "program": "dft", "energy_above_hull_meV_per_atom": 5, "magnetic_order": "none"}, "notes_on_the_results": {"notes": ["The plasma frequency is 5.99 eV in the ab plane and 6.02 along c, with a root mean square of 6.00. On their own k-mesh, these sums have 0.39 states per eV and atom at the Fermi level."]}, "run_times": {"this_property": ["r²SCAN single point with band energies, 2 runs (8 atoms, 392 k-points): 13 s (bands at 88 k-points) and 22 s (bands at 169 k-points) on 4 vCPUs (AMD EPYC).", "r²SCAN single point with band energies, 3 runs (8 atoms, 392 k-points): from 11 s (bands at 320 k-points) to 14 s (bands at 512 k-points) on 16 vCPUs (AMD EPYC), summing to 37 s.", "BoltzTraP2, band interpolation and Boltzmann transport, 3 runs (8 atoms, 5 bands): from 13 s (512 irreducible k-points) to 15 s (88 irreducible k-points) on 4 vCPUs (AMD EPYC), summing to 42 s.", "Together these used 15 vCPU-minutes."]}}